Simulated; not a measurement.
{"formula": "ScPd2Zn10", "space_group": "Fmmm", "property": "plasma frequency and Fermi velocity", "method": {"name": "r²SCAN", "program": "The DFT code and BoltzTraP2 26.3.1", "known_error": "In our tests on 28 metals, its plasma frequencies missed the measured ones by 13% in the median and were mostly too high, most of all in the magnets Fe and FeSn, at 1.7 and 2.6 times the measured."}, "notes": ["BoltzTraP2 interpolated the bands from 10456 irreducible k-points. The sums over the Fermi surface are at 300 K, without spin–orbit coupling. The plasma frequency is Drude's, unscreened. All electrons are taken to have one mean free path λ, which isn't calculated. Correlations that make electrons heavier are left out."], "values": {"plasma_frequency_eV": 5.37, "rms_fermi_velocity_1e5_m_per_s": 6.49, "resistivity_times_mean_free_path_1e-16_ohm_m2": 12.0, "lowest_plasma_frequency_eV": 5.26, "highest_plasma_frequency_eV": 5.43, "resistivity_times_mean_free_path_along_best_axis_1e-16_ohm_m2": 11.0, "resistivity_times_mean_free_path_along_worst_axis_1e-16_ohm_m2": 12.8}, "structure": {"cell": {"a": 5.29, "b": 12.099, "c": 12.305}, "sites": [["Sc", "4a", 0, 0, 0], ["Pd", "8d", 0.25, 0, 0.25], ["Zn", "8e", 0.25, 0.25, 0], ["Zn", "16m", 0, 0.1072, 0.3941], ["Zn", "16m", 0, 0.1722, 0.1753]], "relaxed_in": "r²SCAN", "starting_structure": "a calculated one from the Alexandria database"}, "ground_state": {"method": "r²SCAN", "program": "dft", "energy_above_hull_meV_per_atom": 76, "magnetic_order": "none"}, "notes_on_the_results": {"notes": ["The plasma frequency is 5.43 eV along b, 5.42 along a and 5.26 along c, with a root mean square of 5.37. On their own k-mesh, these sums have 0.40 states per eV and atom at the Fermi level.", "The resistivity times λ is 11.0 × 10⁻¹⁶ Ω m² along b, 12.3 along c and 12.8 along a, with a harmonic mean of 12.0."]}, "run_times": {"this_property": ["r²SCAN single point with band energies, 19 runs (13 atoms, 256 k-points): from 6 s (bands at 82 k-points) to 71 s (bands at 1,493 k-points) on 16 vCPUs, summing to 8.7 min.", "BoltzTraP2, band interpolation and Boltzmann transport, 4 runs (13 atoms): from 8 s (6 bands, 82 irreducible k-points) to 27 s (7 bands, 1,323 irreducible k-points) on 4 vCPUs (AMD EPYC), summing to 63 s.", "BoltzTraP2, band interpolation and Boltzmann transport, 2 runs (13 atoms, 7 bands): 46 s (3,541 irreducible k-points) and 8.6 min (10,456 irreducible k-points) on 32 vCPUs (AMD EPYC).", "Together these used 7.4 vCPU-hours."]}}